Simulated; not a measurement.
{"layers_of": "F", "formula": "F", "series": "Only the coverage changes.", "face": "CoSi(100)", "about": "Part of a network of reactions for the thermal atomic layer deposition of CoSi on itself. The slab was cut from the crystal at rev-vdW-DF2's lattice (a = 4.419 Å), and is 7.5 Å thick, with its lowest 50% of atoms held and Co and Si outermost. In rev-vdW-DF2 it had the lowest surface energy, by only 1 to 3%, of 29 endings of 6 low-index faces that aren't polar, each in its smallest cell, at chemical potentials midway between those of the film's equilibria with its two neighbouring solids. In rev-vdW-DF2's tests of this slab with Cl, CO and an adatom, a finer k-mesh than the energies' moved an energy of adsorption by up to 0.008 eV (0.5%), a wider cell (where the site was the same) by 0.005 eV (0.3%), and more held layers by 0.01 eV (0.7%), where the percentages are of those energies' mean size. The clean slab has no moment in rev-vdW-DF2, but r²SCAN+rVV10 has a magnetic state that is 20 meV an atom lower, which isn't used.", "method": "Plane-wave PAW DFT in our DFT code. rev-vdW-DF2 made the structures and vibrations, from starts that learned potentials proposed, and r²SCAN+rVV10, optB88-vdW and RPBE are single points on those structures. optB88-vdW is close kin to rev-vdW-DF2, so their agreement shows little. RPBE has no dispersion, so it binds large fragments too weakly, to the slab and to each other. A star marks what is adsorbed. Energies are electronic, with no zero-point energy unless they say so. PET-MAD ran with D3 dispersion. The slab is Co48Si48, with its lowest 48 atoms held, in a cell of 1.17 nm² by 22.5 Å, with a dipole correction. Its k-mesh is 2×2 shifted for structures and 3×3 for energies, which are extrapolated from a Gaussian smearing of 0.2 eV. Each energy had a search for lower electronic states. rev-vdW-DF2's also tested for a magnet, and the other methods have spin only where it found one. Each layer is the lowest that was found with every copy whole and touching the slab, and with no atom of the slab over about 1.8 Å from its site. It has to repeat with the cell, so an order that doesn't fit is missed. Copies may not come within bonding distance, of about 1.25 single bonds, except by metal, Si or B atoms, or as bare P. Nothing here tests a layer against breaking up, or against a compound of the film.", "known_errors": ["Against 9 binding energies of H, O and small molecules on Ru, Rh and Ir, derived from measurements, the mean absolute error was 0.33 eV (29% of the mean size) in rev-vdW-DF2, 0.49 (43%) in r²SCAN+rVV10, 0.33 (29%) in optB88-vdW and 0.29 (25%) in RPBE. In rev-vdW-DF2, all of them were too strong. RPBE's error is mostly that of NH₃ and two alkanes, which it binds too weakly or not at all. In rev-vdW-DF2, 7 differences between them of over 0.2 eV (0.61 on average) were 25% off, and 100% had the right sign. So rev-vdW-DF2 missed our pass mark (0.2 eV and 25%, with differences under 50% off and 85% right in sign). Trends between faces are barely tested. No measured case had a halogen, a precursor or a large ligand, or was on Mo or a compound.", "Against the 7 densest layers seen in vacuum on Ru and Rh, the mean absolute error was 0.10 of a layer (17% of the mean size) in rev-vdW-DF2, 0.14 (23%) in r²SCAN+rVV10, 0.10 (17%) in optB88-vdW and 0.08 (14%) in RPBE. Ours end where one more molecule binds by under 30 kT, partly at assumed temperatures, and Cl's and Br's were 56% and 31% too dense in rev-vdW-DF2, though slow sticking may limit the measured ones. Against 2 measured falls of binding with coverage on Ru, the mean absolute error was 0.18 eV (41% of the mean size) in rev-vdW-DF2, 0.15 (34%) in r²SCAN+rVV10, 0.18 (40%) in optB88-vdW and 0.07 (16%) in RPBE. So rev-vdW-DF2 met our pass mark (20% in the layers, and 0.2 eV and 50% in the falls). No measured case was of a large ligand, or on Mo or a compound.", "For 42 random fragments and faces, a search twice as long from another seed differed by 0.010 eV a copy on average over 216 counts (4% of their mean change with coverage), and 0.24 at worst, where no atom of the slab had moved by over 0.8 Å. Where one had, it was 0.037 eV a copy on average over 69 counts (11% of their mean change with coverage), and 0.23 at worst.", "In 54 random cases with no spin in the narrower cells, VASP's r²SCAN+rVV10 gave the changes in a copy's mean energy with coverage within 0.011 eV of this program's on average (2.4% of their mean size), and 0.05 eV at worst."], "search": "At each count the learned potential PET-MAD began 64 to 96 relaxations, of ordered and random arrangements and of changes to the lowest. Another learned potential also ranked the lowest, with short anneals. DFT relaxed up to 4 of each count, and a lower one may exist.", "reaction": "½ F2(g) → F*", "how_to_read": "A further copy's energy is the mean for those added since the row before. Structures have z from the clean slab's highest atom. Only the last listed copy vibrates, with everything else still, and it needn't be a typical one.", "clean_face_in_rev-vdW-DF2": {"sides_Å": [[12.5, 0.0], [-3.12, 9.37]], "repeats_of_its_smallest_cell": 6, "work_function_eV": 4.79, "highest_atoms_Å": "Si 7.82 3.70 -2.17; Si 10.94 0.57 -2.17; Si 1.57 3.70 -2.17; Si 4.69 0.57 -2.17; Si 4.69 6.82 -2.17; Si -1.56 6.82 -2.17; Co 5.61 4.66 -2.16; Co 8.74 1.54 -2.16; Co -0.64 4.66 -2.16; Co 2.48 1.54 -2.16; Co 2.48 7.79 -2.16; Co 8.73 7.79 -2.16; Co 4.73 2.49 -0.87; Co 4.74 8.74 -0.87; Co 10.98 2.49 -0.86; Co -1.52 8.74 -0.87; Co 1.61 5.62 -0.87; Co 7.86 5.61 -0.87; Si 6.86 1.55 -0.64; Si 6.86 7.79 -0.64; Si 0.61 1.55 -0.64; Si 0.61 7.80 -0.64; Si 3.73 4.67 -0.64; Si 9.98 4.67 -0.64; Si 6.35 4.07 0.00; Si 9.47 0.95 0.00; Si 0.10 4.08 0.00; Si 3.22 0.95 0.00; Si 3.22 7.20 0.00; Si 9.47 7.20 0.00; Co 8.46 3.07 -0.07; Co 8.46 9.32 -0.07; Co 2.21 3.08 -0.07; Co 2.21 9.33 -0.07; Co 5.34 6.20 -0.07; Co -0.91 6.20 -0.07"}, "layers": [{"copies": 1, "per_nm²": 0.9, "each_further_copy_eV": {"rev-vdW-DF2": -3.84, "r²SCAN+rVV10": -4.08, "optB88-vdW": -3.9, "RPBE": -3.61, "range": "0.47 eV, 12% of their mean size (0.24 eV without RPBE)", "signs": "agree"}, "in_rev-vdW-DF2": {"copies_by_their_bonds": {"F to 1 Si": 1}, "bonds_to_the_slab_Å": {"F–Si": "1.64"}, "mean_bader_charge_e": -0.86, "work_function_eV": 5.03, "largest_move_of_a_slab_atom_Å": 0.16, "the_last_copy's_wavenumbers_cm-1": "116 128 582", "structure_Å": "F 9.13 7.12 1.75"}}, {"copies": 3, "per_nm²": 2.6, "each_further_copy_eV": {"rev-vdW-DF2": -3.84, "r²SCAN+rVV10": -4.07, "optB88-vdW": -3.9, "RPBE": -3.6, "range": "0.47 eV, 12% of their mean size (0.23 eV without RPBE)", "signs": "agree"}, "mean_of_all_copies_eV": {"rev-vdW-DF2": -3.84, "r²SCAN+rVV10": -4.07, "optB88-vdW": -3.9, "RPBE": -3.61}, "in_rev-vdW-DF2": {"copies_by_their_bonds": {"F to 1 Si": 3}, "bonds_to_the_slab_Å": {"F–Si": "1.64"}, "to_the_nearest_other_copy_Å": "4.43 to 4.44", "mean_bader_charge_e": -0.86, "work_function_eV": 5.53, "largest_move_of_a_slab_atom_Å": 0.16, "the_last_copy's_wavenumbers_cm-1": "117 127 591", "structure_Å": "F 9.12 0.87 1.73; F 2.89 0.89 1.75; F 9.14 7.11 1.74"}}, {"copies": 6, "per_nm²": 5.1, "each_further_copy_eV": {"rev-vdW-DF2": -3.74, "r²SCAN+rVV10": -3.93, "optB88-vdW": -3.81, "RPBE": -3.49, "range": "0.44 eV, 12% of their mean size (0.19 eV without RPBE)", "signs": "agree"}, "mean_of_all_copies_eV": {"rev-vdW-DF2": -3.79, "r²SCAN+rVV10": -4.0, "optB88-vdW": -3.85, "RPBE": -3.55}, "in_rev-vdW-DF2": {"copies_by_their_bonds": {"F to 1 Si": 6}, "bonds_to_the_slab_Å": {"F–Si": "1.63"}, "to_the_nearest_other_copy_Å": "4.42", "mean_bader_charge_e": -0.85, "work_function_eV": 6.36, "largest_move_of_a_slab_atom_Å": 0.16, "the_last_copy's_wavenumbers_cm-1": "117 126 605", "structure_Å": "F -0.22 3.99 1.73; F 9.15 7.12 1.73; F 9.15 0.87 1.73; F 6.03 3.99 1.73; F 2.90 7.12 1.73; F 2.90 0.87 1.73"}}, {"copies": 9, "per_nm²": 7.7, "mean_of_all_copies_eV": {"rev-vdW-DF2": -3.5, "r²SCAN+rVV10": -3.69, "optB88-vdW": -3.58, "RPBE": -3.23}, "in_rev-vdW-DF2": {"copies_by_their_bonds": {"F to 1 Si": 5, "F to 1 Co and 1 Si": 4}, "bonds_to_the_slab_Å": {"F–Co": "2.08 to 2.12", "F–Si": "1.61 to 1.72"}, "to_the_nearest_other_copy_Å": "2.40 to 3.61", "mean_bader_charge_e": -0.83, "work_function_eV": 6.5, "moment_of_the_cell_μB": 2.09, "largest_move_of_a_slab_atom_Å": 1.24, "the_last_copy_is_bonded": "F to 1 Si", "the_last_copy's_wavenumbers_cm-1": "117 134 612", "structure_Å": "F 1.13 3.36 1.55; F 5.56 4.89 1.48; F 2.79 7.13 1.73; F 8.89 0.47 1.57; F 10.72 1.96 2.35; F -0.70 4.93 1.51; F 9.02 7.22 1.69; F 7.39 3.35 1.56; F 2.98 0.69 1.79"}}], "denser_layers": "With 12 copies DFT's relaxations left no such layer: one of the slab's atoms left its site (7 starts). So the last row is where the search ended, and a real layer may saturate before or after it.", "lower_structures": ["In rev-vdW-DF2, with 9 in the cell, a start in which one of the slab's atoms left its site ended 1.02 eV a cell lower, so that layer is at best metastable."], "whether_the_methods_agree_on_further_copies": {"margin_eV": 0.05, "on_each_member's_sign": {"agree": 3, "disagree": 0}, "on_each_pair's_order": {"agree": 2, "disagree": 0, "too_close_to_tell": 1}}, "doubts": ["Some of these results are doubtful; see the notes after them."], "notes_on_the_results": {"doubts": ["The layer of 9 has a moment, but r²SCAN+rVV10 would make the whole slab a magnet. So that method ran without spin, and its energy includes rev-vdW-DF2's change with spin, of -0.05 eV.", "The layer of 9 has a moment in RPBE that differs from rev-vdW-DF2's by over 2 μB, so that energy may include the slab's own magnetism.", "With 9 in the cell, atoms of the slab move by up to 1.2 Å, which the listed structures don't show. So those energies include a lifting of atoms or a rebuilding of the face, which wasn't searched for itself. They can lie several eV a cell above the lowest, so no further copy's energy is listed between such a row and the next."]}, "run_times": ["a search for a fragment's layers with the learned potential PET-MAD (124 atoms): 6,879 s on 16 vCPUs (AMD EPYC).", "anneals by molecular dynamics, and relaxations with a learned potential, and not DFT, 10 runs (97 to 120 atoms): 113 to 157 s each on one shared H100.", "relaxations with a learned potential, and not DFT, 10 runs (97 to 120 atoms): 1 to 7 s each on one shared H100.", "rev-vdW-DF2 relaxation of a slab in our DFT code, 54 runs (96 to 120 atoms): 26 to 1,012 s each on 16 vCPUs (AMD EPYC, Intel Xeon).", "rev-vdW-DF2 single point on a slab in our DFT code, with a search for lower electronic states, 7 runs (96 to 105 atoms): 20 to 1,110 s each on 16 vCPUs (AMD EPYC, Intel Xeon).", "r²SCAN+rVV10 single point on a slab in our DFT code, with a search for lower electronic states, 5 runs (96 to 105 atoms): 140 to 201 s each on 16 vCPUs (AMD EPYC).", "optB88-vdW single point on a slab in our DFT code, with a search for lower electronic states, 4 runs (96 to 102 atoms): 38 to 66 s each on 16 vCPUs (AMD EPYC).", "RPBE single point on a slab in our DFT code, with a search for lower electronic states, 4 runs (96 to 102 atoms): 33 to 64 s each on 16 vCPUs (AMD EPYC).", "rev-vdW-DF2 force constants of an adsorbate by finite differences in our DFT code, 4 runs (97 to 105 atoms): 82 to 118 s each on 16 vCPUs (AMD EPYC).", "optB88-vdW single point on a slab in our DFT code, with a search for lower electronic states (105 atoms): 819 s on 32 vCPUs (AMD EPYC).", "RPBE single point on a slab in our DFT code, with a search for lower electronic states (105 atoms): 460 s on 32 vCPUs (Intel Xeon)."]}